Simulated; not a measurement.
{"formula": "RbGeClF2", "space_group": "P2_1/m", "property": "relaxed structure and formation energy", "method": {"name": "r²SCAN+rVV10", "program": "dft"}, "notes": ["A learned potential took the relaxation's first steps, and DFT finished it. No distortion of lower symmetry was looked for, except any that an order of spins or orbitals brings, so the crystal may be unstable against one.", "The hull is built from a list of measured and predicted phases of these elements, in the same method. Most of those were relaxed by a learned potential and then loosely by DFT, which in a few left the potential's cell as it was.", "The formation energy is relative to bcc Rb, diamond Ge, Cl₂ molecules and F₂ molecules.", "Our list of phases has no other structure of this formula, so none was compared.", "The gap of a halide in r²SCAN+rVV10 is typically 25 to 35% too narrow, by our tests."], "structure": {"cell": {"a": 5.433, "b": 5.992, "c": 7.259, "beta": 106.46}, "sites": [["Rb", "2e", 0.1642, 0.25, 0.3274], ["Ge", "2e", 0.3796, 0.25, 0.8718], ["Cl", "2e", 0.8101, 0.25, 0.8468], ["F", "4f", 0.2842, 0.0309, 0.6894]], "relaxed_in": "r²SCAN+rVV10", "before_relaxation": {"source": "a calculated one, made by putting other elements into a structure from the Materials Project or the Crystallography Open Database and relaxing it with the learned potential PET-OMat", "space_group": "P2_1/m", "cell": {"a": 5.649, "b": 6.318, "c": 7.615, "beta": 105.85}, "sites": [["Rb", "2e", 0.1388, 0.25, 0.322], ["Ge", "2e", 0.3684, 0.25, 0.8557], ["Cl", "2e", 0.7936, 0.25, 0.8505], ["F", "4f", 0.2788, 0.0372, 0.6791]]}}, "values": {"formation_energy_eV_per_atom": -2.289, "energy_above_hull_meV_per_atom": 66, "cohesive_energy_eV_per_atom": 3.88, "band_gap_eV": 3.84, "gap_is_direct": false, "least_direct_gap_eV": 3.86, "density_g_per_cm3": 3.39, "volume_Å3_per_atom": 22.66, "magnetic_order": "none", "dimensions_of_bonding": 3, "is_polar": false, "nearest_neighbours_Å": {"Ge–F": 1.83, "Ge–Cl": 2.4, "Rb–F": 2.84}, "neighbours": {"Rb": "6 F (2 at 2.84, 2 at 2.94 and 2 at 3.47 Å) and 3 Cl (2 at 3.27 and 1 at 3.47 Å)", "Ge": "2 F at 1.83 Å (92° apart) and 2 Cl at 2.40 and 3.05 Å [GeF₂Cl trigonal pyramid]", "Cl": "2 Ge at 2.40 and 3.05 Å and 3 Rb (2 at 3.27 and 1 at 3.47 Å)", "F": "1 Ge at 1.83 Å and 3 Rb (1 at 2.84, 1 at 2.94 and 1 at 3.47 Å)"}, "shortest_distances_of_other_pairs_Å": {"Ge–Ge": 3.57, "Rb–Ge": 3.79}, "lowest_mixture_of_other_formulas": [{"formula": "Rb2GeF6", "space_group": "P-3m1", "share_of_atoms": 0.6, "formation_energy_eV_per_atom": -3.055, "structure_is_from": "the Materials Project"}, {"formula": "RbGeCl3", "space_group": "P2_1/m", "share_of_atoms": 0.333, "formation_energy_eV_per_atom": -1.565, "structure_is_from": "the Materials Project"}, {"formula": "Ge", "share_of_atoms": 0.067}], "energy_above_that_mixture_meV_per_atom": 66}, "notes_on_the_results": {"notes": ["Through its 2 Cl and 2 F, Ge shares corners with 2 Ge (Ge–Cl–Ge 173°). That count leaves out Rb.", "No moments survive from a start with parallel spins.", "The band gap is indirect, from the zone-boundary point k = (0.5, 0, 0) to the zone-boundary point k = (0.5, 0, −0.5). The least direct gap lies at the zone-boundary point k = (0.5, 0, −0.5). Here k is in the reciprocal axes of the conventional cell."], "on_the_method": {"known_error": "On compounds with a large volume per atom in our tests, it missed measured formation enthalpies by 0.06 eV per atom and volumes by 1.7% on average. Its competing phases and elements may have used any of our builds. Put on one zero, their energies agreed within 0.13 meV per atom in nine of ten, but about one magnetic run in fifty ended in another state."}}, "run_times": {"relaxation_and_ground_state": ["r²SCAN+rVV10 single point, 2 runs (10 atoms): 14 s (40 k-points, spin-polarised) and 17 s (160 k-points) on 4 vCPUs (Intel Xeon).", "r²SCAN+rVV10 relaxation (10 atoms, 40 k-points, 8 steps): 6 s on 16 vCPUs (AMD EPYC).", "r²SCAN+rVV10 single point with band energies (10 atoms, 40 k-points, bands at 104 k-points): 5 s on 16 vCPUs (AMD EPYC).", "r²SCAN+rVV10 single point with band energies (10 atoms, 40 k-points, bands at 28 k-points): 18 s on 4 vCPUs (Intel Xeon).", "Together these used 6.2 vCPU-minutes."]}}